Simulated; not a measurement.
{"formula": "CaMgPt2Ga2", "space_group": "P-3m1", "property": "plasma frequency and Fermi velocity", "method": {"name": "r²SCAN", "program": "The DFT code and BoltzTraP2 26.3.1", "known_error": "In our tests on 28 metals, its plasma frequencies missed the measured ones by 13% in the median and were mostly too high, most of all in the magnets Fe and FeSn, at 1.7 and 2.6 times the measured."}, "notes": ["BoltzTraP2 interpolated the bands from 4466 irreducible k-points. The sums over the Fermi surface are at 300 K, without spin–orbit coupling. The plasma frequency is Drude's, unscreened. All electrons are taken to have one mean free path λ, which isn't calculated. Correlations that make electrons heavier are left out."], "values": {"plasma_frequency_eV": 6.3, "rms_fermi_velocity_1e5_m_per_s": 8.49, "resistivity_times_mean_free_path_1e-16_ohm_m2": 11.2, "lowest_plasma_frequency_eV": 4.17, "highest_plasma_frequency_eV": 7.13, "resistivity_times_mean_free_path_along_best_axis_1e-16_ohm_m2": 9.1, "resistivity_times_mean_free_path_along_worst_axis_1e-16_ohm_m2": 20.6}, "structure": {"cell": {"a": 4.347, "c": 6.921}, "sites": [["Ca", "1a", 0, 0, 0], ["Mg", "1b", 0, 0, 0.5], ["Pt", "2d", "1/3", "2/3", 0.3041], ["Ga", "2d", "1/3", "2/3", 0.7014]], "relaxed_in": "r²SCAN", "starting_structure": "a calculated one from the Alexandria database"}, "ground_state": {"method": "r²SCAN", "program": "dft", "energy_above_hull_meV_per_atom": 0, "magnetic_order": "none"}, "notes_on_the_results": {"notes": ["The plasma frequency is 7.13 eV in the ab plane and 4.17 along c, with a root mean square of 6.30. On their own k-mesh, these sums have 0.40 states per eV and atom at the Fermi level.", "The resistivity times λ is 9.10 × 10⁻¹⁶ Ω m² in the ab plane and 20.6 along c, with a harmonic mean of 11.2."]}, "run_times": {"this_property": ["r²SCAN single point with band energies, 2 runs (6 atoms, 450 k-points): 12 s (bands at 82 k-points) and 25 s (bands at 238 k-points) on 4 vCPUs (AMD EPYC).", "r²SCAN single point with band energies, 8 runs (6 atoms, 450 k-points): from 11 s (bands at 320 k-points) to 29 s (bands at 2,233 k-points) on 16 vCPUs (AMD EPYC), summing to 2.4 min.", "BoltzTraP2, band interpolation and Boltzmann transport, 4 runs (6 atoms, 5 bands): from 12 s (82 irreducible k-points) to 25 s (1,585 irreducible k-points) on 4 vCPUs (Intel Xeon), summing to 64 s.", "BoltzTraP2, band interpolation and Boltzmann transport (6 atoms, 5 bands, 4,466 irreducible k-points): 71 s on 32 vCPUs (AMD EPYC).", "Together these used 82 vCPU-minutes."]}}